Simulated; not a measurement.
{"formula": "ZrTi2Co", "space_group": "Cmcm", "property": "optical response and colour of a metal", "method": {"name": "r²SCAN", "program": "dft", "known_error": "In our tests on 21 metals, its reflectance near 633 nm missed the measured one by 4 percentage points in the median, but by 19 to 28 in copper, TiN and AuAl₂, and in an earlier test by 38 in VN."}, "notes": ["The spectrum is that of independent particles, without local fields or spin–orbit coupling. The free electrons' damping isn't calculated, but taken as 0.1 eV. The transitions between bands are smeared by 0.1 eV, and their lifetimes, which would smooth peaks and dips, are left out.", "A reflectance is a flat surface's at normal incidence, and the colour is that of its mirror reflection in daylight. They and ε are means over polarisations. The film is free-standing and has that mean ε, and the sunlight is AM1.5G. The sphere is far smaller than the wavelength, and a value for a range is a mean over photon energy. The dip is the lowest clear local minimum from 390 to 750 nm, and its place is only rough.", "The lowest plasmon is taken as the first energy at which ε₁ rises through zero with an ε₂ under 2, or under 5 if that zero is sharp. The strongest peak of energy loss can lie far higher. Over 8 eV ε₁ often grazes zero, so the plasmon can be many eV wide, and another zero could have counted. Its energy hasn't been tested against measurement.", "The remaining notes are on the crystal's structure and ground state.", "r²SCAN puts the magnetic metals Cr, Fe and Co too low in energy beside many of their compounds, so one that has been made can seem unstable, most of all where that element is among its competing phases."], "structure": {"cell": {"a": 4.204, "b": 10.092, "c": 6.32}, "sites": [["Zr", "4c", 0, 0.0548, 0.25], ["Ti", "8f", 0, 0.3528, 0.039], ["Co", "4c", 0, 0.7942, 0.25]], "relaxed_in": "r²SCAN", "starting_structure": "a calculated one from the Open Quantum Materials Database"}, "values": {"unscreened_plasma_energy_of_free_electrons_eV": 3.31, "least_unscreened_plasma_energy_over_polarisations_eV": 2.8, "polarisation_of_plasmon_and_onset": "along c", "lowest_plasmon_eV": 15.8, "interband_onset_eV": null, "reflectance_percent": {"450 nm": 57, "550 nm": 56, "633 nm": 56, "650 nm": 56}, "permittivity_at_633_nm": {"ε1": 5.8, "ε2": 27}, "dip_in_reflectance": {"wavelength_nm": 410, "reflectance_percent": 53}, "interband_ε2": {"0.5 eV": 44, "0.75 eV": 32, "1 eV": 32, "1.25 eV": 35, "1.5 eV": 30, "2 eV": 27, "3 eV": 19, "5 eV": 8.3}, "colour_CIELAB": {"L*": 80, "a*": 0, "b*": 0, "C*": 0}, "sunlight_absorbed_by_an_opaque_piece_percent": 42, "daylight_through_a_10_nm_film_percent": 16, "width_of_hyperbolic_range_eV": 0.0, "absorption_of_a_small_sphere_in_water_um2_per_um3": {"400 to 700 nm": 11, "700 to 1350 nm": 3.9}, "mean_interband_ε2_from_800_to_2500_nm": 34}, "ground_state": {"method": "r²SCAN", "program": "dft", "energy_above_hull_meV_per_atom": 45, "magnetic_order": "none"}, "notes_on_the_results": {"notes": ["The free electrons' plasma energy is 3.31 eV (3.0 along a, 2.8 along b and 4.0 along c). The plasmon is given for light polarised along c, where the crystal conducts best. That polarisation's ε₁ first rises through zero at 0.82 eV, but with an ε₂ of 31 that is too damped to count as a plasmon. The lowest zero that is sharp, or has little loss, is the plasmon at 15.80 eV.", "For light polarised along c, the ε₂ of the transitions between bands is already over 1 at 0.3 eV, the lowest energy that is looked at, so no onset is given. A clear window, in which it stays under 1 just above the plasmon, is looked for only where the plasmon lies under 5 eV.", "At 633 nm, depending on the polarisation, it reflects 57% along a, 53% along b and 57% along c, a contrast of 4 points.", "The absorption of a small sphere of it in water has no strong, clear peak between 0.5 and 5 eV, but rises to 56 μm² per μm³ by 5 eV. The sphere's plasmon needs ε₁ near −3.5 and a small ε₂.", "From 2.30 eV to 2.78 eV, ε₁ is negative for one polarisation and positive for another, and that is the widest of several such stretches. But to count as hyperbolic it has to be larger in size than ε₂ in both, and no such range is 0.05 eV wide. Within that stretch it comes nearest at 2.70 eV, where ε is −3.0 + 26i along a, 2.6 + 23i along b and −1.5 + 20i along c."]}, "run_times": {"this_property": ["r²SCAN single point with independent-particle optics (8 atoms, 480 k-points, 240-point k-mesh for the optics, 135 bands, k·p interpolation between the k-points): 1.8 min on 4 vCPUs (AMD EPYC)."]}}